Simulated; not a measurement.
{"material": "amorphous Sr₀.₅Ti₀.₅O₀.₉₁N₀.₃₉ on GaN", "family": "amorphous insulators on GaN and silicon carbide", "design": {"channel": "GaN", "host": "Ti", "guest": "Sr", "share": 0.5, "nitrogen": 0.3}, "what": "one periodic stack of amorphous Sr₀.₅Ti₀.₅O₀.₉₁N₀.₃₉ and GaN(0001), with two interfaces", "formula": "Ga120Sr25Ti25H18N142O51", "method": "Quenched from the melt with the learned potential PET-MAD, and partly relaxed in r²SCAN with the channel's inner planes held. The barriers use this stack's line-up, HSE06 edges for the channel, and dielectric-dependent PBE0 edges for the vibrating glass. The channel is two mirrored halves, whose backs are capped with hydrogen and face each other across a gap.", "check_against_measurements": {"summary": "Barriers for holes were compared with 18 photoemission values from three groups, mostly of simple oxides on GaN. A change of insulator within one group's values was 0.63 eV off, against 1.03 eV for predicting no change, but among the metal oxides alone it was hardly better than predicting no change. Barriers for electrons failed the same check (1.6 eV off, no better than no change), and oxynitrides, the interface's own dipole and the other properties are unchecked.", "properties": {"barrier for holes": {"bar": "missed, with an error in a change of 0.63 eV, where 0.5 was allowed and predicting no change gives 1.03", "least_change_taken_as_resolved": "0.65 eV"}}, "failed": {"barrier for electrons": "an error in a change of 1.63 eV, against a bar of 0.50 and 1.60 for predicting no change"}}, "known_limit": "Against 12 measured cases on GaN and SiC, ten of this method's conduction edges were within about 0.8 eV, as often high as low. MgO's was about 3 eV too low, and that of an oxide of Al and Ti 1.5 eV too high. So a change in the barrier for electrons between insulators was no better than predicting none.", "caveats": ["By our own rule, a cell is partly crystallised if its cations' strongest Bragg peak is over half a perfect crystal's. Glassy ones have 0.15 to 0.4 of it, and some lie between.", "The hybrid's gaps of these glasses can miss those of real films by about 2 eV either way. Silica's is 9.9 eV against a measured 8.9 (Afanas'ev and Stesmans, 2000), and MgO's barriers on GaN are 2.3 eV for holes and 0.1 for electrons, against a measured 1.2 and 2.8 (Supardan and colleagues, 2019)."], "against_photoemission": "This very pair wasn't compared. In the check's TiO₂ on GaN, the insulator's conduction edge over the channel's valence edge is 0.53 eV above one group's measured value, and the barrier for holes is 0.34 eV above one group's measured value. Nitrogen moves the valence edge, and this design may miss by another amount.", "quench_ps": 13.8, "partly_crystallised": false, "strongest_bragg_peak_of_the_cations": 0.229, "barriers_ev": {"electrons": 0.673, "holes": 0.322}, "r2scan_gap_at_one_k_point_ev": 2.126, "largest_force_left_ev_angstrom": 0.109, "structure_from_learned_potential": {"lattice_angstrom": [[9.567, 5.524, 0.0], [-9.567, 5.524, 0.0], [0.0, 0.0, 49.827]], "sites_fractional": [["Ga", 0.0294, 0.5137, 0.5636], ["Ga", 0.1717, 0.8395, 0.5657], ["Ga", 0.9982, 0.0002, 0.5661], ["Ga", 0.1742, 0.3348, 0.5617], ["Ga", 0.3604, 0.68, 0.5632], ["Ga", 0.3371, 0.1712, 0.5628], ["Ga", 0.5236, 0.5027, 0.5633], ["Ga", 0.6541, 0.8294, 0.5624], ["Ga", 0.5064, 0.0115, 0.5629], ["Ga", 0.6746, 0.3555, 0.562], ["Ga", 0.8281, 0.6508, 0.5626], ["Ga", 0.8381, 0.1766, 0.5632], ["N", 0.1899, 0.6825, 0.5504], ["N", 0.3362, 0.0046, 0.5509], ["N", 0.1661, 0.1636, 0.5502], ["N", 0.3474, 0.503, 0.552], ["N", 0.5069, 0.8498, 0.5474], ["N", 0.4995, 0.3315, 0.5484], ["N", 0.6747, 0.6751, 0.5492], ["N", 0.8301, 0.0006, 0.5526], ["N", 0.6734, 0.1821, 0.5515], ["N", 0.8565, 0.5045, 0.5489], ["N", 0.9971, 0.8306, 0.5527], ["N", 0.0095, 0.3386, 0.5498], ["Ga", 0.1698, 0.6695, 0.5114], ["Ga", 0.3334, 0.9999, 0.5115], ["Ga", 0.1663, 0.1656, 0.5111], ["Ga", 0.3354, 0.5007, 0.5115], ["Ga", 0.5003, 0.8351, 0.5097], ["Ga", 0.4991, 0.3326, 0.51], ["Ga", 0.6676, 0.668, 0.5103], ["Ga", 0.8331, 0.9997, 0.512], ["Ga", 0.6674, 0.1686, 0.5114], ["Ga", 0.8368, 0.5005, 0.5104], ["Ga", 0.9998, 0.833, 0.5122], ["Ga", 0.0009, 0.3346, 0.5109], ["N", 0.0, 0.5, 0.4981], ["N", 0.1667, 0.8333, 0.4981], ["N", 0.0, 0.0, 0.4981], ["N", 0.1667, 0.3333, 0.4981], ["N", 0.3333, 0.6667, 0.4981], ["N", 0.3333, 0.1667, 0.4981], ["N", 0.5, 0.5, 0.4981], ["N", 0.6667, 0.8333, 0.4981], ["N", 0.5, 0.0, 0.4981], ["N", 0.6667, 0.3333, 0.4981], ["N", 0.8333, 0.6667, 0.4981], ["N", 0.8333, 0.1667, 0.4981], ["Ga", 0.0, 0.5, 0.4589], ["Ga", 0.1667, 0.8333, 0.4589], ["Ga", 0.0, 0.0, 0.4589], ["Ga", 0.1667, 0.3333, 0.4589], ["Ga", 0.3333, 0.6667, 0.4589], ["Ga", 0.3333, 0.1667, 0.4589], ["Ga", 0.5, 0.5, 0.4589], ["Ga", 0.6667, 0.8333, 0.4589], ["Ga", 0.5, 0.0, 0.4589], ["Ga", 0.6667, 0.3333, 0.4589], ["Ga", 0.8333, 0.6667, 0.4589], ["Ga", 0.8333, 0.1667, 0.4589], ["N", 0.1667, 0.6667, 0.446], ["N", 0.3333, 1.0, 0.446], ["N", 0.1667, 0.1667, 0.446], ["N", 0.3333, 0.5, 0.446], ["N", 0.5, 0.8333, 0.446], ["N", 0.5, 0.3333, 0.446], ["N", 0.6667, 0.6667, 0.446], ["N", 0.8333, 1.0, 0.446], ["N", 0.6667, 0.1667, 0.446], ["N", 0.8333, 0.5, 0.446], ["N", 0.0, 0.8333, 0.446], ["N", 1.0, 0.3333, 0.446], ["Ga", 0.1667, 0.6667, 0.4067], ["Ga", 0.3333, 1.0, 0.4067], ["Ga", 0.1667, 0.1667, 0.4067], ["Ga", 0.3333, 0.5, 0.4067], ["Ga", 0.5, 0.8333, 0.4067], ["Ga", 0.5, 0.3333, 0.4067], ["Ga", 0.6667, 0.6667, 0.4067], ["Ga", 0.8333, 1.0, 0.4067], ["Ga", 0.6667, 0.1667, 0.4067], ["Ga", 0.8333, 0.5, 0.4067], ["Ga", 0.0, 0.8333, 0.4067], ["Ga", 1.0, 0.3333, 0.4067], ["N", 0.0, 0.5, 0.3939], ["N", 0.1667, 0.8333, 0.3939], ["N", 0.0, 0.0, 0.3939], ["N", 0.1667, 0.3333, 0.3939], ["N", 0.3333, 0.6667, 0.3939], ["N", 0.3333, 0.1667, 0.3939], ["N", 0.5, 0.5, 0.3939], ["N", 0.6667, 0.8333, 0.3939], ["N", 0.5, 0.0, 0.3939], ["N", 0.6667, 0.3333, 0.3939], ["N", 0.8333, 0.6667, 0.3939], ["N", 0.8333, 0.1667, 0.3939], ["Ga", 0.0, 0.5, 0.3546], ["Ga", 0.1667, 0.8333, 0.3546], ["Ga", 0.0, 0.0, 0.3546], ["Ga", 0.1667, 0.3333, 0.3546], ["Ga", 0.3333, 0.6667, 0.3546], ["Ga", 0.3333, 0.1667, 0.3546], ["Ga", 0.5, 0.5, 0.3546], ["Ga", 0.6667, 0.8333, 0.3546], ["Ga", 0.5, 0.0, 0.3546], ["Ga", 0.6667, 0.3333, 0.3546], ["Ga", 0.8333, 0.6667, 0.3546], ["Ga", 0.8333, 0.1667, 0.3546], ["N", 0.1667, 0.6667, 0.3418], ["N", 0.3333, 1.0, 0.3418], ["N", 0.1667, 0.1667, 0.3418], ["N", 0.3333, 0.5, 0.3418], ["N", 0.5, 0.8333, 0.3418], ["N", 0.5, 0.3333, 0.3418], ["N", 0.6667, 0.6667, 0.3418], ["N", 0.8333, 1.0, 0.3418], ["N", 0.6667, 0.1667, 0.3418], ["N", 0.8333, 0.5, 0.3418], ["N", 0.0, 0.8333, 0.3418], ["N", 1.0, 0.3333, 0.3418], ["H", 0.3333, 1.0, 0.3213], ["H", 0.1667, 0.1667, 0.3213], ["H", 0.3333, 0.5, 0.3213], ["H", 0.5, 0.8333, 0.3213], ["H", 0.6667, 0.6667, 0.3213], ["H", 0.6667, 0.1667, 0.3213], ["H", 0.8333, 0.5, 0.3213], ["H", 0.0, 0.8333, 0.3213], ["H", 1.0, 0.3333, 0.3213], ["Ga", 0.9974, 0.5003, 0.0018], ["Ga", 0.16, 0.8262, 0.0002], ["Ga", 0.9969, 0.9978, 0.9979], ["Ga", 0.1564, 0.3241, 0.9983], ["Ga", 0.3258, 0.6595, 0.0009], ["Ga", 0.3289, 0.1621, 0.9962], ["Ga", 0.4961, 0.4974, 0.9997], ["Ga", 0.6619, 0.8306, 0.0012], ["Ga", 0.4983, 0.9936, 0.9987], ["Ga", 0.6624, 0.3314, 0.0004], ["Ga", 0.8291, 0.668, 0.998], ["Ga", 0.8285, 0.167, 0.0108], ["N", 0.1627, 0.6633, 0.0144], ["N", 0.3316, 0.996, 0.0112], ["N", 0.1641, 0.162, 0.0119], ["N", 0.3259, 0.4915, 0.0123], ["N", 0.495, 0.8284, 0.0133], ["N", 0.4947, 0.329, 0.0117], ["N", 0.663, 0.6646, 0.0132], ["N", 0.8297, 0.9987, 0.0133], ["N", 0.6587, 0.1637, 0.0137], ["N", 0.8281, 0.4993, 0.0129], ["N", 0.9945, 0.8314, 0.0125], ["N", 0.9967, 0.3339, 0.0144], ["Ga", 0.1668, 0.6672, 0.0528], ["Ga", 0.3328, 0.9999, 0.051], ["Ga", 0.167, 0.166, 0.051], ["Ga", 0.3326, 0.4988, 0.0516], ["Ga", 0.4991, 0.8329, 0.0522], ["Ga", 0.4981, 0.3324, 0.0514], ["Ga", 0.6666, 0.6655, 0.052], ["Ga", 0.8337, 0.9967, 0.0532], ["Ga", 0.6623, 0.1663, 0.0535], ["Ga", 0.8326, 0.5008, 0.0519], ["Ga", 0.9991, 0.8327, 0.0515], ["Ga", 0.0034, 0.3366, 0.0536], ["N", 0.0, 0.5, 0.065], ["N", 0.1667, 0.8333, 0.065], ["N", 0.0, 0.0, 0.065], ["N", 0.1667, 0.3333, 0.065], ["N", 0.3333, 0.6667, 0.065], ["N", 0.3333, 0.1667, 0.065], ["N", 0.5, 0.5, 0.065], ["N", 0.6667, 0.8333, 0.065], ["N", 0.5, 0.0, 0.065], ["N", 0.6667, 0.3333, 0.065], ["N", 0.8333, 0.6667, 0.065], ["N", 0.8333, 0.1667, 0.065], ["Ga", 0.0, 0.5, 0.1042], ["Ga", 0.1667, 0.8333, 0.1042], ["Ga", 0.0, 0.0, 0.1042], ["Ga", 0.1667, 0.3333, 0.1042], ["Ga", 0.3333, 0.6667, 0.1042], ["Ga", 0.3333, 0.1667, 0.1042], ["Ga", 0.5, 0.5, 0.1042], ["Ga", 0.6667, 0.8333, 0.1042], ["Ga", 0.5, 0.0, 0.1042], ["Ga", 0.6667, 0.3333, 0.1042], ["Ga", 0.8333, 0.6667, 0.1042], ["Ga", 0.8333, 0.1667, 0.1042], ["N", 0.1667, 0.6667, 0.1171], ["N", 0.3333, 1.0, 0.1171], ["N", 0.1667, 0.1667, 0.1171], ["N", 0.3333, 0.5, 0.1171], ["N", 0.5, 0.8333, 0.1171], ["N", 0.5, 0.3333, 0.1171], ["N", 0.6667, 0.6667, 0.1171], ["N", 0.8333, 1.0, 0.1171], ["N", 0.6667, 0.1667, 0.1171], ["N", 0.8333, 0.5, 0.1171], ["N", 0.0, 0.8333, 0.1171], ["N", 1.0, 0.3333, 0.1171], ["Ga", 0.1667, 0.6667, 0.1564], ["Ga", 0.3333, 1.0, 0.1564], ["Ga", 0.1667, 0.1667, 0.1564], ["Ga", 0.3333, 0.5, 0.1564], ["Ga", 0.5, 0.8333, 0.1564], ["Ga", 0.5, 0.3333, 0.1564], ["Ga", 0.6667, 0.6667, 0.1564], ["Ga", 0.8333, 1.0, 0.1564], ["Ga", 0.6667, 0.1667, 0.1564], ["Ga", 0.8333, 0.5, 0.1564], ["Ga", 0.0, 0.8333, 0.1564], ["Ga", 1.0, 0.3333, 0.1564], ["N", 0.0, 0.5, 0.1692], ["N", 0.1667, 0.8333, 0.1692], ["N", 0.0, 0.0, 0.1692], ["N", 0.1667, 0.3333, 0.1692], ["N", 0.3333, 0.6667, 0.1692], ["N", 0.3333, 0.1667, 0.1692], ["N", 0.5, 0.5, 0.1692], ["N", 0.6667, 0.8333, 0.1692], ["N", 0.5, 0.0, 0.1692], ["N", 0.6667, 0.3333, 0.1692], ["N", 0.8333, 0.6667, 0.1692], ["N", 0.8333, 0.1667, 0.1692], ["Ga", 0.0, 0.5, 0.2085], ["Ga", 0.1667, 0.8333, 0.2085], ["Ga", 0.0, 0.0, 0.2085], ["Ga", 0.1667, 0.3333, 0.2085], ["Ga", 0.3333, 0.6667, 0.2085], ["Ga", 0.3333, 0.1667, 0.2085], ["Ga", 0.5, 0.5, 0.2085], ["Ga", 0.6667, 0.8333, 0.2085], ["Ga", 0.5, 0.0, 0.2085], ["Ga", 0.6667, 0.3333, 0.2085], ["Ga", 0.8333, 0.6667, 0.2085], ["Ga", 0.8333, 0.1667, 0.2085], ["N", 0.1667, 0.6667, 0.2213], ["N", 0.3333, 1.0, 0.2213], ["N", 0.1667, 0.1667, 0.2213], ["N", 0.3333, 0.5, 0.2213], ["N", 0.5, 0.8333, 0.2213], ["N", 0.5, 0.3333, 0.2213], ["N", 0.6667, 0.6667, 0.2213], ["N", 0.8333, 1.0, 0.2213], ["N", 0.6667, 0.1667, 0.2213], ["N", 0.8333, 0.5, 0.2213], ["N", 0.0, 0.8333, 0.2213], ["N", 1.0, 0.3333, 0.2213], ["H", 0.3333, 1.0, 0.2418], ["H", 0.1667, 0.1667, 0.2418], ["H", 0.3333, 0.5, 0.2418], ["H", 0.5, 0.8333, 0.2418], ["H", 0.6667, 0.6667, 0.2418], ["H", 0.6667, 0.1667, 0.2418], ["H", 0.8333, 0.5, 0.2418], ["H", 0.0, 0.8333, 0.2418], ["H", 1.0, 0.3333, 0.2418], ["Ti", 0.1582, 0.7106, 0.6215], ["N", 0.3143, 0.527, 0.6876], ["O", 0.1291, 0.7923, 0.9639], ["O", 0.4715, 0.5041, 0.7338], ["Ti", 0.52, 0.865, 0.6187], ["O", 0.522, 0.7317, 0.771], ["O", 0.2096, 0.4059, 0.7696], ["O", 0.9875, 0.508, 0.9646], ["O", 0.9095, 0.2262, 0.901], ["O", 0.5358, 0.7791, 0.8675], ["Ti", 0.8273, 0.4976, 0.9512], ["Sr", 0.497, 0.2841, 0.647], ["N", 0.8657, 0.6376, 0.8619], ["N", 0.04, 0.4316, 0.8601], ["Sr", 0.8839, 0.1339, 0.9474], ["N", 0.344, 0.4869, 0.8844], ["Sr", 0.0561, 0.8444, 0.673], ["O", 0.1658, 0.3278, 0.5991], ["Sr", 0.0781, 0.4816, 0.6772], ["N", 0.5016, 0.6915, 0.9223], ["O", 0.7304, 0.3322, 0.6595], ["O", 0.4642, 0.0702, 0.8857], ["O", 0.9848, 0.4041, 0.8009], ["Sr", 0.3031, 0.6118, 0.7417], ["O", 0.8963, 0.0012, 0.6886], ["Sr", 0.5055, 0.1468, 0.9337], ["O", 0.8638, 0.2076, 0.6004], ["O", 0.0343, 0.2713, 0.6502], ["N", 0.5612, 0.4975, 0.8582], ["O", 0.7474, 0.3325, 0.8724], ["Sr", 0.262, 0.8656, 0.8043], ["O", 0.5294, 0.384, 0.6936], ["Sr", 0.9619, 0.2769, 0.7556], ["O", 0.794, 0.0171, 0.7655], ["Ti", 0.7122, 0.4558, 0.8525], ["Sr", 0.4874, 0.6764, 0.8232], ["O", 0.3318, 0.1516, 0.9598], ["O", 0.7654, 0.704, 0.7717], ["N", 0.2771, 0.8354, 0.7186], ["Sr", 0.0577, 0.1974, 0.8663], ["N", 0.6815, 0.4944, 0.5896], ["N", 0.0867, 0.5568, 0.6005], ["N", 0.4906, 0.9961, 0.7664], ["Sr", 0.2666, 0.6929, 0.8786], ["O", 0.2538, 0.6579, 0.8242], ["O", 0.3406, 0.7553, 0.6357], ["Ti", 0.6121, 0.9327, 0.7774], ["O", 0.7018, 0.6632, 0.9077], ["O", 0.6544, 0.4004, 0.7465], ["N", 0.6152, 0.738, 0.697], ["Sr", 0.688, 0.6758, 0.6195], ["O", 0.8531, 0.5057, 0.9143], ["Sr", 0.3123, 0.5153, 0.6279], ["O", 0.5003, 0.515, 0.9624], ["N", 0.2413, 0.3791, 0.8292], ["Ti", 0.0124, 0.8274, 0.8519], ["O", 0.4433, 0.0944, 0.8309], ["Ti", 0.1211, 0.469, 0.8255], ["Ti", 0.4891, 0.5487, 0.6875], ["Sr", 0.9283, 0.9283, 0.7979], ["O", 0.1031, 0.538, 0.9136], ["O", 0.7103, 0.4088, 0.8185], ["Ti", 0.1958, 0.0935, 0.7538], ["O", 0.657, 0.8249, 0.9639], ["Ti", 0.171, 0.6743, 0.943], ["Ti", 0.749, 0.8511, 0.6715], ["Sr", 0.5259, 0.2406, 0.7902], ["O", 0.2859, 0.1942, 0.8713], ["O", 0.9262, 0.3443, 0.7104], ["N", 0.168, 0.8683, 0.6042], ["N", 0.6477, 0.9023, 0.6466], ["Sr", 0.7932, 0.4728, 0.7012], ["O", 0.8272, 0.7559, 0.6574], ["Sr", 0.8593, 0.8797, 0.7323], ["Ti", 0.3475, 0.0692, 0.8618], ["Ti", 0.8634, 0.6671, 0.8982], ["O", 0.5045, 0.5131, 0.6499], ["O", 0.1039, 0.3005, 0.9636], ["O", 0.2193, 0.0833, 0.6527], ["Ti", 0.3703, 0.3855, 0.8592], ["Ti", 0.4955, 0.3489, 0.729], ["Sr", 0.2851, 0.4502, 0.9347], ["O", 0.5534, 0.0481, 0.7056], ["Sr", 0.64, 0.0765, 0.8551], ["O", 0.5315, 0.0097, 0.5997], ["O", 0.0108, 0.8386, 0.8961], ["Sr", 0.7686, 0.1547, 0.6795], ["N", 0.7983, 0.6427, 0.9598], ["O", 0.3436, 0.1823, 0.6006], ["O", 0.6853, 0.3263, 0.9629], ["Sr", 0.1339, 0.2014, 0.6881], ["N", 0.0993, 0.9054, 0.7604], ["Ti", 0.5341, 0.6421, 0.8876], ["O", 0.0938, 0.6293, 0.7576], ["O", 0.6218, 0.9352, 0.8133], ["Sr", 0.4367, 0.8162, 0.6826], ["Sr", 0.846, 0.4159, 0.6193], ["O", 0.969, 0.9635, 0.8462], ["O", 0.9703, 0.9922, 0.9621], ["Sr", 0.8931, 0.5694, 0.7891], ["Ti", 0.5793, 0.5969, 0.7657], ["O", 0.0151, 0.7835, 0.8166], ["Ti", 0.9381, 0.3989, 0.8906], ["N", 0.3206, 0.8207, 0.9243], ["N", 0.5127, 0.7267, 0.594], ["N", 0.3683, 0.1569, 0.7353], ["Ti", 0.4262, 0.0103, 0.7315], ["N", 0.309, 0.662, 0.9633], ["O", 0.2453, 0.167, 0.7889], ["N", 0.0165, 0.0346, 0.6049], ["O", 0.9585, 0.7195, 0.7142], ["N", 0.4871, 0.4674, 0.7915], ["Ti", 0.6364, 0.6712, 0.9453], ["Ti", 0.2916, 0.3546, 0.7941], ["Ti", 0.1065, 0.7701, 0.7375], ["Ti", 0.4572, 0.8101, 0.9439], ["O", 0.5444, 0.9953, 0.9625], ["O", 0.0425, 0.6456, 0.6512], ["Ti", 0.186, 0.0408, 0.6166], ["Sr", 0.1322, 0.9671, 0.9371], ["O", 0.2067, 0.8861, 0.8564], ["Ti", 0.0083, 0.1978, 0.616], ["O", 0.0765, 0.1324, 0.7361]]}, "structure_after_r2scan": {"lattice_angstrom": [[9.567, 5.524, 0.0], [-9.567, 5.524, 0.0], [0.0, 0.0, 49.827]], "sites_fractional": [["Ga", 0.0255, 0.5116, 0.564], ["Ga", 0.1677, 0.8369, 0.5653], ["Ga", 0.9949, 0.9992, 0.5657], ["Ga", 0.1716, 0.3334, 0.562], ["Ga", 0.3582, 0.6782, 0.5636], ["Ga", 0.3333, 0.1683, 0.5631], ["Ga", 0.5194, 0.5004, 0.5632], ["Ga", 0.6513, 0.828, 0.5625], ["Ga", 0.5032, 0.0088, 0.563], ["Ga", 0.6727, 0.3543, 0.5626], ["Ga", 0.8249, 0.6489, 0.5629], ["Ga", 0.8348, 0.1755, 0.5626], ["N", 0.1871, 0.6801, 0.5506], ["N", 0.3334, 0.0028, 0.5509], ["N", 0.1642, 0.1629, 0.5502], ["N", 0.3444, 0.5015, 0.5519], ["N", 0.5042, 0.8481, 0.5474], ["N", 0.4967, 0.3292, 0.5487], ["N", 0.6714, 0.673, 0.5493], ["N", 0.8274, 0.9998, 0.5523], ["N", 0.6695, 0.1799, 0.5514], ["N", 0.8536, 0.503, 0.549], ["N", 0.994, 0.8293, 0.5524], ["N", 0.0074, 0.3375, 0.5498], ["Ga", 0.1697, 0.6693, 0.5116], ["Ga", 0.3331, 0.9998, 0.5116], ["Ga", 0.1663, 0.1658, 0.5113], ["Ga", 0.3349, 0.5004, 0.5117], ["Ga", 0.5, 0.835, 0.5097], ["Ga", 0.4988, 0.3322, 0.5103], ["Ga", 0.6675, 0.6678, 0.5104], ["Ga", 0.8326, 0.9995, 0.512], ["Ga", 0.6666, 0.1684, 0.5115], ["Ga", 0.8366, 0.5004, 0.5106], ["Ga", 0.9991, 0.8328, 0.5123], ["Ga", 0.0009, 0.3347, 0.511], ["N", 0.0, 0.5, 0.4981], ["N", 0.1667, 0.8333, 0.4981], ["N", 0.0, 0.0, 0.4981], ["N", 0.1667, 0.3333, 0.4981], ["N", 0.3333, 0.6667, 0.4981], ["N", 0.3333, 0.1667, 0.4981], ["N", 0.5, 0.5, 0.4981], ["N", 0.6667, 0.8333, 0.4981], ["N", 0.5, 0.0, 0.4981], ["N", 0.6667, 0.3333, 0.4981], ["N", 0.8333, 0.6667, 0.4981], ["N", 0.8333, 0.1667, 0.4981], ["Ga", 0.0, 0.5, 0.4589], ["Ga", 0.1667, 0.8333, 0.4589], ["Ga", 0.0, 0.0, 0.4589], ["Ga", 0.1667, 0.3333, 0.4589], ["Ga", 0.3333, 0.6667, 0.4589], ["Ga", 0.3333, 0.1667, 0.4589], ["Ga", 0.5, 0.5, 0.4589], ["Ga", 0.6667, 0.8333, 0.4589], ["Ga", 0.5, 0.0, 0.4589], ["Ga", 0.6667, 0.3333, 0.4589], ["Ga", 0.8333, 0.6667, 0.4589], ["Ga", 0.8333, 0.1667, 0.4589], ["N", 0.1667, 0.6667, 0.446], ["N", 0.3333, 1.0, 0.446], ["N", 0.1667, 0.1667, 0.446], ["N", 0.3333, 0.5, 0.446], ["N", 0.5, 0.8333, 0.446], ["N", 0.5, 0.3333, 0.446], ["N", 0.6667, 0.6667, 0.446], ["N", 0.8333, 1.0, 0.446], ["N", 0.6667, 0.1667, 0.446], ["N", 0.8333, 0.5, 0.446], ["N", 0.0, 0.8333, 0.446], ["N", 1.0, 0.3333, 0.446], ["Ga", 0.1667, 0.6667, 0.4067], ["Ga", 0.3333, 1.0, 0.4067], ["Ga", 0.1667, 0.1667, 0.4067], ["Ga", 0.3333, 0.5, 0.4067], ["Ga", 0.5, 0.8333, 0.4067], ["Ga", 0.5, 0.3333, 0.4067], ["Ga", 0.6667, 0.6667, 0.4067], ["Ga", 0.8333, 1.0, 0.4067], ["Ga", 0.6667, 0.1667, 0.4067], ["Ga", 0.8333, 0.5, 0.4067], ["Ga", 0.0, 0.8333, 0.4067], ["Ga", 1.0, 0.3333, 0.4067], ["N", 0.0, 0.5, 0.3939], ["N", 0.1667, 0.8333, 0.3939], ["N", 0.0, 0.0, 0.3939], ["N", 0.1667, 0.3333, 0.3939], ["N", 0.3333, 0.6667, 0.3939], ["N", 0.3333, 0.1667, 0.3939], ["N", 0.5, 0.5, 0.3939], ["N", 0.6667, 0.8333, 0.3939], ["N", 0.5, 0.0, 0.3939], ["N", 0.6667, 0.3333, 0.3939], ["N", 0.8333, 0.6667, 0.3939], ["N", 0.8333, 0.1667, 0.3939], ["Ga", 0.0, 0.5, 0.3546], ["Ga", 0.1667, 0.8333, 0.3546], ["Ga", 0.0, 0.0, 0.3546], ["Ga", 0.1667, 0.3333, 0.3546], ["Ga", 0.3333, 0.6667, 0.3546], ["Ga", 0.3333, 0.1667, 0.3546], ["Ga", 0.5, 0.5, 0.3546], ["Ga", 0.6667, 0.8333, 0.3546], ["Ga", 0.5, 0.0, 0.3546], ["Ga", 0.6667, 0.3333, 0.3546], ["Ga", 0.8333, 0.6667, 0.3546], ["Ga", 0.8333, 0.1667, 0.3546], ["N", 0.1667, 0.6667, 0.3418], ["N", 0.3333, 1.0, 0.3418], ["N", 0.1667, 0.1667, 0.3418], ["N", 0.3333, 0.5, 0.3418], ["N", 0.5, 0.8333, 0.3418], ["N", 0.5, 0.3333, 0.3418], ["N", 0.6667, 0.6667, 0.3418], ["N", 0.8333, 1.0, 0.3418], ["N", 0.6667, 0.1667, 0.3418], ["N", 0.8333, 0.5, 0.3418], ["N", 0.0, 0.8333, 0.3418], ["N", 1.0, 0.3333, 0.3418], ["H", 0.3333, 1.0, 0.3213], ["H", 0.1667, 0.1667, 0.3213], ["H", 0.3333, 0.5, 0.3213], ["H", 0.5, 0.8333, 0.3213], ["H", 0.6667, 0.6667, 0.3213], ["H", 0.6667, 0.1667, 0.3213], ["H", 0.8333, 0.5, 0.3213], ["H", 0.0, 0.8333, 0.3213], ["H", 1.0, 0.3333, 0.3213], ["Ga", 0.9985, 0.5006, 0.002], ["Ga", 0.1607, 0.8261, 0.9996], ["Ga", 0.9998, 0.9966, 0.9976], ["Ga", 0.1546, 0.3213, 0.9988], ["Ga", 0.3265, 0.66, 0.0007], ["Ga", 0.3313, 0.1611, 0.9959], ["Ga", 0.4956, 0.4959, 0.0002], ["Ga", 0.6621, 0.8291, 0.001], ["Ga", 0.4997, 0.993, 0.998], ["Ga", 0.6633, 0.3305, 0.9996], ["Ga", 0.8288, 0.6667, 0.9984], ["Ga", 0.8306, 0.1677, 0.0101], ["N", 0.164, 0.6642, 0.0143], ["N", 0.333, 0.9948, 0.011], ["N", 0.1662, 0.1609, 0.0119], ["N", 0.3253, 0.4909, 0.0123], ["N", 0.4962, 0.8284, 0.0132], ["N", 0.4963, 0.3284, 0.0116], ["N", 0.6627, 0.6639, 0.0134], ["N", 0.8313, 0.9986, 0.0127], ["N", 0.6599, 0.163, 0.0132], ["N", 0.8284, 0.4979, 0.0129], ["N", 0.9955, 0.8302, 0.0125], ["N", 0.9975, 0.3347, 0.0148], ["Ga", 0.167, 0.6675, 0.0526], ["Ga", 0.3329, 0.9996, 0.0507], ["Ga", 0.1675, 0.1657, 0.0509], ["Ga", 0.3323, 0.4987, 0.0515], ["Ga", 0.4991, 0.8329, 0.052], ["Ga", 0.4984, 0.3321, 0.0512], ["Ga", 0.6665, 0.6656, 0.052], ["Ga", 0.8339, 0.9968, 0.0528], ["Ga", 0.6623, 0.1662, 0.053], ["Ga", 0.8324, 0.5005, 0.0518], ["Ga", 0.9994, 0.8326, 0.0514], ["Ga", 0.0032, 0.3366, 0.0536], ["N", 0.0, 0.5, 0.065], ["N", 0.1667, 0.8333, 0.065], ["N", 0.0, 0.0, 0.065], ["N", 0.1667, 0.3333, 0.065], ["N", 0.3333, 0.6667, 0.065], ["N", 0.3333, 0.1667, 0.065], ["N", 0.5, 0.5, 0.065], ["N", 0.6667, 0.8333, 0.065], ["N", 0.5, 0.0, 0.065], ["N", 0.6667, 0.3333, 0.065], ["N", 0.8333, 0.6667, 0.065], ["N", 0.8333, 0.1667, 0.065], ["Ga", 0.0, 0.5, 0.1042], ["Ga", 0.1667, 0.8333, 0.1042], ["Ga", 0.0, 0.0, 0.1042], ["Ga", 0.1667, 0.3333, 0.1042], ["Ga", 0.3333, 0.6667, 0.1042], ["Ga", 0.3333, 0.1667, 0.1042], ["Ga", 0.5, 0.5, 0.1042], ["Ga", 0.6667, 0.8333, 0.1042], ["Ga", 0.5, 0.0, 0.1042], ["Ga", 0.6667, 0.3333, 0.1042], ["Ga", 0.8333, 0.6667, 0.1042], ["Ga", 0.8333, 0.1667, 0.1042], ["N", 0.1667, 0.6667, 0.1171], ["N", 0.3333, 1.0, 0.1171], ["N", 0.1667, 0.1667, 0.1171], ["N", 0.3333, 0.5, 0.1171], ["N", 0.5, 0.8333, 0.1171], ["N", 0.5, 0.3333, 0.1171], ["N", 0.6667, 0.6667, 0.1171], ["N", 0.8333, 1.0, 0.1171], ["N", 0.6667, 0.1667, 0.1171], ["N", 0.8333, 0.5, 0.1171], ["N", 0.0, 0.8333, 0.1171], ["N", 1.0, 0.3333, 0.1171], ["Ga", 0.1667, 0.6667, 0.1564], ["Ga", 0.3333, 1.0, 0.1564], ["Ga", 0.1667, 0.1667, 0.1564], ["Ga", 0.3333, 0.5, 0.1564], ["Ga", 0.5, 0.8333, 0.1564], ["Ga", 0.5, 0.3333, 0.1564], ["Ga", 0.6667, 0.6667, 0.1564], ["Ga", 0.8333, 1.0, 0.1564], ["Ga", 0.6667, 0.1667, 0.1564], ["Ga", 0.8333, 0.5, 0.1564], ["Ga", 0.0, 0.8333, 0.1564], ["Ga", 1.0, 0.3333, 0.1564], ["N", 0.0, 0.5, 0.1692], ["N", 0.1667, 0.8333, 0.1692], ["N", 0.0, 0.0, 0.1692], ["N", 0.1667, 0.3333, 0.1692], ["N", 0.3333, 0.6667, 0.1692], ["N", 0.3333, 0.1667, 0.1692], ["N", 0.5, 0.5, 0.1692], ["N", 0.6667, 0.8333, 0.1692], ["N", 0.5, 0.0, 0.1692], ["N", 0.6667, 0.3333, 0.1692], ["N", 0.8333, 0.6667, 0.1692], ["N", 0.8333, 0.1667, 0.1692], ["Ga", 0.0, 0.5, 0.2085], ["Ga", 0.1667, 0.8333, 0.2085], ["Ga", 0.0, 0.0, 0.2085], ["Ga", 0.1667, 0.3333, 0.2085], ["Ga", 0.3333, 0.6667, 0.2085], ["Ga", 0.3333, 0.1667, 0.2085], ["Ga", 0.5, 0.5, 0.2085], ["Ga", 0.6667, 0.8333, 0.2085], ["Ga", 0.5, 0.0, 0.2085], ["Ga", 0.6667, 0.3333, 0.2085], ["Ga", 0.8333, 0.6667, 0.2085], ["Ga", 0.8333, 0.1667, 0.2085], ["N", 0.1667, 0.6667, 0.2213], ["N", 0.3333, 1.0, 0.2213], ["N", 0.1667, 0.1667, 0.2213], ["N", 0.3333, 0.5, 0.2213], ["N", 0.5, 0.8333, 0.2213], ["N", 0.5, 0.3333, 0.2213], ["N", 0.6667, 0.6667, 0.2213], ["N", 0.8333, 1.0, 0.2213], ["N", 0.6667, 0.1667, 0.2213], ["N", 0.8333, 0.5, 0.2213], ["N", 0.0, 0.8333, 0.2213], ["N", 1.0, 0.3333, 0.2213], ["H", 0.3333, 1.0, 0.2418], ["H", 0.1667, 0.1667, 0.2418], ["H", 0.3333, 0.5, 0.2418], ["H", 0.5, 0.8333, 0.2418], ["H", 0.6667, 0.6667, 0.2418], ["H", 0.6667, 0.1667, 0.2418], ["H", 0.8333, 0.5, 0.2418], ["H", 0.0, 0.8333, 0.2418], ["H", 1.0, 0.3333, 0.2418], ["Ti", 0.1507, 0.7063, 0.6217], ["N", 0.297, 0.5223, 0.6868], ["O", 0.1317, 0.7943, 0.9634], ["O", 0.434, 0.4825, 0.736], ["Ti", 0.5115, 0.8597, 0.6189], ["O", 0.5345, 0.7158, 0.7714], ["O", 0.2001, 0.4126, 0.7785], ["O", 0.9916, 0.5122, 0.9651], ["O", 0.9177, 0.2241, 0.9034], ["O", 0.519, 0.7322, 0.8667], ["Ti", 0.8312, 0.4987, 0.9511], ["Sr", 0.477, 0.27, 0.6462], ["N", 0.8632, 0.6285, 0.8605], ["N", 0.036, 0.412, 0.8606], ["Sr", 0.8722, 0.1108, 0.9476], ["N", 0.3349, 0.4497, 0.8875], ["Sr", 0.0356, 0.8297, 0.6751], ["O", 0.1582, 0.3245, 0.5994], ["Sr", 0.0702, 0.5175, 0.6887], ["N", 0.5001, 0.683, 0.9224], ["O", 0.7064, 0.3162, 0.6607], ["O", 0.4827, 0.0622, 0.882], ["O", 0.964, 0.3722, 0.8032], ["Sr", 0.3087, 0.6156, 0.7481], ["O", 0.8818, 0.9819, 0.6904], ["Sr", 0.5121, 0.1449, 0.9313], ["O", 0.8548, 0.2066, 0.5997], ["O", 0.0148, 0.2654, 0.6492], ["N", 0.5536, 0.4729, 0.8605], ["O", 0.7487, 0.3344, 0.8774], ["Sr", 0.2636, 0.8362, 0.8053], ["O", 0.4829, 0.3543, 0.6941], ["Sr", 0.9611, 0.2593, 0.7567], ["O", 0.7926, 0.0014, 0.7663], ["Ti", 0.7078, 0.4414, 0.8549], ["Sr", 0.4894, 0.6519, 0.8226], ["O", 0.3392, 0.1477, 0.9595], ["O", 0.7561, 0.67, 0.7752], ["N", 0.2654, 0.8149, 0.72], ["Sr", 0.0506, 0.1755, 0.8691], ["N", 0.6798, 0.4913, 0.59], ["N", 0.0813, 0.5527, 0.6007], ["N", 0.4793, 0.9649, 0.7666], ["Sr", 0.2707, 0.6757, 0.8777], ["O", 0.2498, 0.6286, 0.8246], ["O", 0.3335, 0.7541, 0.6357], ["Ti", 0.609, 0.912, 0.7785], ["O", 0.6955, 0.6425, 0.9089], ["O", 0.6183, 0.4069, 0.7475], ["N", 0.6016, 0.7204, 0.6971], ["Sr", 0.6665, 0.6589, 0.6202], ["O", 0.8762, 0.5209, 0.915], ["Sr", 0.2804, 0.5032, 0.6317], ["O", 0.4955, 0.5096, 0.9631], ["N", 0.2298, 0.3462, 0.8322], ["Ti", 0.0161, 0.8174, 0.8515], ["O", 0.4253, 0.0775, 0.8286], ["Ti", 0.1144, 0.441, 0.8254], ["Ti", 0.4652, 0.5318, 0.6874], ["Sr", 0.9307, 0.9157, 0.7976], ["O", 0.1117, 0.531, 0.9139], ["O", 0.6967, 0.3607, 0.8228], ["Ti", 0.175, 0.0809, 0.7514], ["O", 0.6572, 0.8214, 0.9636], ["Ti", 0.1731, 0.6756, 0.9426], ["Ti", 0.7359, 0.8383, 0.6718], ["Sr", 0.5158, 0.2211, 0.7889], ["O", 0.2811, 0.163, 0.8739], ["O", 0.9023, 0.3233, 0.7128], ["N", 0.1554, 0.8596, 0.6037], ["N", 0.6376, 0.8939, 0.6473], ["Sr", 0.751, 0.4272, 0.7043], ["O", 0.8147, 0.7461, 0.6569], ["Sr", 0.8096, 0.8452, 0.7336], ["Ti", 0.3466, 0.0453, 0.8616], ["Ti", 0.8619, 0.6632, 0.8974], ["O", 0.4814, 0.4978, 0.6502], ["O", 0.0914, 0.2888, 0.9647], ["O", 0.1992, 0.0662, 0.6528], ["Ti", 0.3619, 0.3533, 0.8616], ["Ti", 0.4521, 0.3284, 0.7296], ["Sr", 0.2746, 0.4432, 0.9362], ["O", 0.5422, 0.0355, 0.7063], ["Sr", 0.6631, 0.1261, 0.8466], ["O", 0.521, 0.0041, 0.5999], ["O", 0.0052, 0.8357, 0.8954], ["Sr", 0.7602, 0.1448, 0.6789], ["N", 0.7954, 0.6371, 0.9607], ["O", 0.3302, 0.1714, 0.601], ["O", 0.6875, 0.3246, 0.9622], ["Sr", 0.1166, 0.1982, 0.6853], ["N", 0.053, 0.8917, 0.7501], ["Ti", 0.5247, 0.6101, 0.8886], ["O", 0.1022, 0.6481, 0.765], ["O", 0.6142, 0.9208, 0.8141], ["Sr", 0.426, 0.8044, 0.6829], ["Sr", 0.8457, 0.4142, 0.6225], ["O", 0.9722, 0.9516, 0.8457], ["O", 0.9766, 0.985, 0.9617], ["Sr", 0.8914, 0.5514, 0.7951], ["Ti", 0.5734, 0.554, 0.7668], ["O", 0.0249, 0.7781, 0.8159], ["Ti", 0.9477, 0.3949, 0.8924], ["N", 0.3222, 0.8179, 0.9234], ["N", 0.5079, 0.7253, 0.594], ["N", 0.3618, 0.1371, 0.7403], ["Ti", 0.4155, 0.9903, 0.7325], ["N", 0.3102, 0.6635, 0.9631], ["O", 0.1848, 0.1321, 0.7878], ["N", 0.0065, 0.0304, 0.6044], ["O", 0.9593, 0.6513, 0.7117], ["N", 0.4707, 0.4324, 0.7931], ["Ti", 0.6316, 0.663, 0.9456], ["Ti", 0.2719, 0.3258, 0.7965], ["Ti", 0.0912, 0.7507, 0.7378], ["Ti", 0.4586, 0.8069, 0.9431], ["O", 0.5466, 0.993, 0.9618], ["O", 0.0362, 0.6394, 0.6511], ["Ti", 0.1709, 0.0294, 0.6166], ["Sr", 0.1398, 0.9687, 0.9355], ["O", 0.2063, 0.8604, 0.8578], ["Ti", 0.9967, 0.1937, 0.6153], ["O", 0.1102, 0.176, 0.7332]]}, "definitions": "The barrier for holes is the channel's valence edge less the insulator's, and that for electrons is the insulator's conduction edge less the channel's. By our own rule, the glass's valence edge passes over one filled level for every 20 anions, which in oxides usually puts it 0.2 to 0.7 eV under the highest, and with nitrogen can put it further. Its conduction edge passes over up to as many empty levels that are spread over fewer than ten atoms.", "run_times": ["r²SCAN and HSE06 on the channel's crystal (4 atoms): 11 s on 16 vCPUs (Intel Xeon).", "melt, quench and vibrations of the glass with PET-MAD, 6 runs (106 atoms): 2,241 to 2,331 s each on 4 vCPUs (AMD EPYC).", "r²SCAN relaxation of the glass in the DFT code, 6 runs (106 atoms): 180 to 660 s each on 16 vCPUs (AMD EPYC, Intel Xeon).", "levels of the glass in the DFT code, once with HSE06 and twice with dielectric-dependent PBE0, 6 runs (106 atoms): 313 to 678 s each on 16 vCPUs (AMD EPYC, Intel Xeon).", "melt and quench of the insulator on the channel with PET-MAD, 10 runs (291 atoms): 719 to 1,641 s each on 16 vCPUs (AMD EPYC, Intel Xeon).", "r²SCAN relaxation of the stack in the DFT code, 10 runs (381 atoms): 580 to 1,296 s each on 16 vCPUs (AMD EPYC, Intel Xeon)."]}